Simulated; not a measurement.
{"title": "Selective deposition: Ru(EtCp)₂ [bis(ethylcyclopentadienyl)ruthenium] on a layer of the inhibitor thiophene on bare Cu(111)", "layer": {"each_molecule_binds_by": "thiophene → C₄H₃S* + ½ H₂", "molecules_in_the_full_cell": 7, "molecules_per_nm2": 4.7, "note": "The layer is taken as given here, whether or not it would form and last at a process's temperature."}, "notation": "A star marks what is bound to the surface, and an inhibitor's group is written as its formula in square brackets.", "series": [{"series": "Selective deposition: Ru(EtCp)₂ [bis(ethylcyclopentadienyl)ruthenium] on a layer of thiophene on each surface", "what_changes": "the surface"}, {"series": "Selective deposition: each precursor on a layer of thiophene on bare Cu(111)", "what_changes": "the precursor"}, {"series": "Selective deposition: Ru(EtCp)₂ [bis(ethylcyclopentadienyl)ruthenium] on a layer of each inhibitor on bare Cu(111)", "what_changes": "the inhibitor"}], "method": {"slab": "The slab was cut from the bulk crystal, with 4 atomic layers. The lowest 2 are held at the bulk's places. Its pattern was then repeated in a wider cell. Learned potentials proposed the layer's packing. For this record DFT relaxed all but the 54 held atoms of the slab's 164 (Cu₁₀₈C₂₈H₂₁S₇), in a periodic cell of 13.08 by 13.08 Å at 120° (1.48 nm²) that is 30 Å high. Those atoms and that height are the full layer's.", "dft": "Plane-wave PAW DFT, with a cutoff of 510 eV (around which the plane waves fade out), a 2×2 mesh of k-points shifted from Γ by 0.5 and 0.5 of a step, Gaussian smearing of 0.2 eV and a dipole correction. Each gas is one molecule in a box, at the same cutoff. Structures were converged on r²SCAN+rVV10's own forces, to 0.05 eV/Å, or at worst 0.1, unless a doubt says otherwise, by our optimiser, in which a learned potential only chooses the next point. Each energy is then a single point with a search for lower electronic states, magnetic ones included. The values in optB88-vdW and rev-vdW-DF2 are such single points on r²SCAN+rVV10's structures, and not those methods' own minima or saddles.", "search": "The structures were proposed by the potential PET-MAD (PET-MAD-S 1.6, learned from r²SCAN without spin), with D3(BJ) added. For binding, the whole precursor was dropped on the layer from up to 28 starts, and the lowest were briefly annealed with the layer. A reaction's own start counts as bound too, unless the potential's way in to it has a hump that would hinder it. A lower start behind such a hump is noted, or listed as a reaction if it binds by over 1.8 eV. Each search's energies count from the lowest, in DFT, of a few forms of the layer alone, among them any lower one that it had itself made. These reactions were searched, unless a note says otherwise: up to three sorts with the face itself, at the roomiest places that the layer leaves, and the likeliest of a few sorts of attack on the inhibitor. For each, the precursor was lowered into the layer from up to 28 starts, held with its bonds half made, and annealed. The lowest structures were climbed to saddles, or scanned along those bonds. Where the top was low, the precursor was also drawn back out by stages, to look for a higher point on its way in. DFT then converged the best path's top and its products, but didn't follow the path between them. A saddle has a negative curvature in DFT along the reacting bonds, and may have soft unstable motions besides. Where none was reached, the top is a structure that springs held, without the springs' energy, which can lie above or below the true saddle. Where the way in has a top too, the values are for the one whose free energy at 500 K is estimated to be higher, and each rate takes whichever is higher by its own method and temperature. A second learned potential also annealed some of the best structures, and its structure is used where DFT found that clearly lower. A lower pose or path, or another reaction altogether, may exist.", "states": "All of these are r²SCAN+rVV10's, unless a key names another method. An atom's number is its place in the cell, and a bonded neighbour is any atom within about 1.3 times the sum of the covalent radii, which at a saddle can be a mere contact. Energies count from the surface before the step, with any arriving gas far away. The dipole is the whole cell's, and is positive where its positive end is on top. The room above a site is the mean distance to the inhibitors' nearest heavy atom from points 1.5, 3 and 4.5 Å above it, each counted up to 6 Å. Positions are those of the precursor and the atoms that hold it, with the vacuum along +z.", "rates": "Rates are by transition-state theory, from each named method's energies on r²SCAN+rVV10's structures, with a value for each temperature. The spread is the range of the methods' logarithms. rev-vdW-DF2 and optB88-vdW are close kin, so their agreement shows little. Gases are ideal, with their translation, rigid rotation, symmetry number and spin. Estimated vibrations come from a rule of ours, which turns a gas's rigid motions into soft vibrations and is fitted to calculated ones, so their prefactors are only typical ones. On 919 calculated states, most of them outside that fit, it misses the free energy's thermal part by 12% on average (about 13-fold in a rate at 280 °C), and by far more with bulky ligands, so it's shifted to match a like calculated state where there is one. For a bulky precursor that is bonded or reacting on an insulator's layer, that shift instead comes from fits of ours to how tightly its structure is held, made on about 4,000 calculated states. With each face left out in turn, they miss those states' thermal part by 5% on average (about threefold in a rate at 250 °C). They're less sure in the most crowded states, and at a top that is no saddle. On a conductor's layer the same fits are used, and are less sure, since they were made on insulators. They're corrected there by half of their mean miss on the clean face, for that precursor or else for others. Every site is taken to cover 0.2 nm², to match the calculated one, to ignore its neighbours and to trap each molecule that strikes it while it's empty. Desorption follows from that by detailed balance. “At once” marks a constant over kT/h, about 10¹³ s⁻¹, where this theory fails and no spread is given. A reaction's rate is how fast an unreacted site is converted for good, if that were its only reaction. A product can fall back until its by-product leaves, or until a further step uses it up, which is assumed to take a second. Only the time that a site spends unreacted is counted, so a rate can exceed that step's. An H atom that splits off an arriving molecule on a metal is assumed not to return. The rate includes the wait for a molecule, so it can't exceed the collisions, and methods that all reach that limit may still differ on the barrier. Tunnelling, other conformers and a weakly bound molecule's free gliding are left out, so the spread isn't the whole error. These are single steps on an ideal face, and not rates of growth."}, "known_errors": ["This method's transition states missed our check against measurements: r²SCAN+rVV10 put 18 of 19, mostly of small molecules on silicon and metals, lower against the gas than experiments do, and was off by 0.38 eV on average (76% of their mean size, or 3.7 decades in a rate at 250 °C), and rev-vdW-DF2 by 0.30 eV (59%). A second check judged r²SCAN+rVV10's mean errors by pass marks that we fixed beforehand. Its measurements are mostly of small molecules, and its desorptions mostly of weakly bound ones, near 200 K. The 55 free-energy barriers to desorption from metals were 22% off, mostly too high, which passes, but is no better than guessing one value for all (rev-vdW-DF2 was 30% off, mostly too low, and misses). Without Au and Ag r²SCAN+rVV10's error is 32%, which would miss. The 31 on bare oxides and graphite were 18% off, which passes (rev-vdW-DF2 was 29% off, and misses). The 20 prefactors of desorption were 1.5 decades off, mostly too high, which only just passes, but is no better than guessing one value for all. The 16 free-energy barriers to a first reaction on metals were 26% off, mostly too low, which misses (rev-vdW-DF2 was 26% off, mostly too low, and misses). The 14 free-energy barriers to a layer's decomposition on metals were 51% off, mostly too high, which misses, and is no better than guessing one value for all (rev-vdW-DF2 was 50% off, and misses). The worst was four times too high, in a perfect layer that left its fragments no free site, and 3 more layers gave no value. The 10 chances that a precursor reacts at a collision were 4.2 decades off, too high in 8, which misses, and is no better than guessing one value for all (rev-vdW-DF2 was 4.0 decades off, too high in 8, and misses). About half of those references are our estimates from the dose that saturates a face, whereas the calculation is for its best site. The 12 chances that H₂ or CH₄ reacts at a collision with a metal were 1.6 decades off, too high in 12, which passes (rev-vdW-DF2 was 1.0 decades off, too high in 10, and passes). The 43 full layers' densities were 27% off, which misses. On metals the outcome was right for 42 of 43 molecules that react on heating, and 18 of 27 that leave whole, which misses. Another 5 of its slowest cases hadn't ended. No rate was checked for a precursor of Mo, Ru or Hf, on a native oxide, or for any precursor on a layer.", "The layer is one packing in a small periodic cell, on an ideal slab, and a missing molecule repeats in every cell. A real layer has a range of gaps, and boundaries and dirt, and can spread aside to make room. A co-reactant can also change it, as by hydrolysing a silane's remaining ligands. So these numbers don't say whether a real film grows. No barrier in a layer has been checked against a measurement.", "Forty cases on layers were searched again, from another seed and with twice the effort. In r²SCAN+rVV10, 76 bound states moved by 0.06 eV on average (5% of the binding), and three were lower by 0.2 to 0.9 eV. 126 reactions' tops moved by 0.15 eV (13% of their mean distance from the gas's level): 12 were lower by 0.2 to 1.3 eV, and 14 higher by 0.2 to 1.0. So the fastest rate at 250 °C moved over a hundredfold on 17 of 75 faces. Both searches share their potentials and their rules for sites, and can miss the same path.", "Outside the rates, energies are electronic ones, extrapolated to no smearing, with no zero-point, thermal or entropy terms and no spin–orbit coupling. They hold for this slab and coverage, and the slab's size wasn't varied for this case.", "These are calculated steps on ideal slabs, and no forecast of whether or where a film grows, even where the methods agree. A rule that we built on such steps called 22 of 50 published cases of selective deposition rightly (44%), where always saying “no selectivity” gets 25."], "on_the_full_layer": {"the_layer_alone": {"room_above_the_roomiest_site_Å": 2.2, "work_function_eV": 3.19, "dipole_e_Å": 1.43}, "binding": {"value": {"quantity": "adsorption energy of the whole precursor, which is negative where it binds", "eV": {"r²SCAN+rVV10": -0.84, "optB88-vdW": -0.91, "rev-vdW-DF2": -0.66}, "agreement": "The slab's 3 methods with dispersion agree on the sign, and span 0.25 eV, or 30% of r²SCAN+rVV10's value."}, "held_by": "no bond or hydrogen bond, going by distances", "shortest_distances_Å": {"its Ru to an inhibitor's H": 2.91}, "height_of_its_Ru_above_the_undisturbed_layer's_highest_heavy_atom_Å": 3.0, "bader_charge_of_the_bound_molecule_e": 0.0}, "reactions": [{"sort": "scission of its Ru–EtCp bond", "equation": "Ru(EtCp)₂ → Ru(EtCp)* + EtCp*", "outcome": "Its products didn't keep their bonds as DFT relaxed them."}, {"sort": "scission of one of its C–H bonds", "equation": "Ru(EtCp)₂ → C₁₄H₁₇Ru* + H*, by C–H scission"}, {"sort": "an attack at the S that anchors the inhibitor, with a ligand going to the face's Cu", "equation": "[C₄H₃S]* + Ru(EtCp)₂ → EtCp* + [C₄H₃S]Ru(EtCp)*", "outcome": "Its products didn't keep their bonds as DFT relaxed them."}], "rates": {"celsius": [150, 250, 350], "gas_pressure_Pa": 10, "log10_collisions_with_a_site_per_second": [4.2, 4.1, 4.1], "the_whole_molecule": {"vibrations": "estimated", "entropy_of_adsorption_J_per_mol_K_at_250_C_and_1_bar": -198, "desorption": {"log10_prefactor_per_second_at_250_C": 18.2, "arrhenius_activation_energy_eV_at_250_C": {"r²SCAN+rVV10": 0.72, "rev-vdW-DF2": 0.55, "optB88-vdW": 0.8}, "log10_rate_constant_per_second": {"r²SCAN+rVV10": [9.6, 11.3, 12.4], "rev-vdW-DF2": [11.7, 13.0, "at once"], "optB88-vdW": [8.7, 10.5, 11.7], "spread": [3.0, 2.5, null]}}, "log10_share_of_sites_taken_if_it_did_not_react": {"r²SCAN+rVV10": [-5.4, -7.1, -8.3], "rev-vdW-DF2": [-7.5, -8.8, -9.7], "optB88-vdW": [-4.5, -6.4, -7.7], "spread": [3.0, 2.4, 2.0]}}, "reactions": [{"equation": "Ru(EtCp)₂ → C₁₄H₁₇Ru* + H*, by C–H scission"}]}}, "on_the_layer_with_one_molecule_missing": {"the_layer_alone": {"room_above_the_roomiest_site_Å": 2.9, "work_function_eV": 3.3, "dipole_e_Å": 1.34}, "binding": {"value": {"quantity": "adsorption energy of the whole precursor, which is negative where it binds", "eV": {"r²SCAN+rVV10": -0.95, "optB88-vdW": -1.11, "rev-vdW-DF2": -0.82}, "agreement": "The slab's 3 methods with dispersion agree on the sign, and span 0.29 eV, or 31% of r²SCAN+rVV10's value."}, "held_by": "no bond or hydrogen bond, going by distances", "shortest_distances_Å": {"its Ru to an inhibitor's H": 2.95}, "height_of_its_Ru_above_the_undisturbed_layer's_highest_heavy_atom_Å": 2.4, "bader_charge_of_the_bound_molecule_e": 0.0}, "reactions": [{"sort": "scission of its Ru–EtCp bond", "equation": "Ru(EtCp)₂ → Ru(EtCp)* + EtCp*", "outcome": "Its products didn't keep their bonds as DFT relaxed them."}, {"sort": "scission of one of its C–H bonds", "equation": "Ru(EtCp)₂ → C₁₄H₁₇Ru* + H*, by C–H scission"}, {"sort": "an attack at the S that anchors the inhibitor, with a ligand going to the face's Cu", "equation": "[C₄H₃S]* + Ru(EtCp)₂ → EtCp* + [C₄H₃S]Ru(EtCp)*", "outcome": "Its products didn't keep their bonds as DFT relaxed them."}], "rates": {"celsius": [150, 250, 350], "gas_pressure_Pa": 10, "log10_collisions_with_a_site_per_second": [4.2, 4.1, 4.1], "the_whole_molecule": {"vibrations": "estimated", "entropy_of_adsorption_J_per_mol_K_at_250_C_and_1_bar": -198, "desorption": {"log10_prefactor_per_second_at_250_C": 18.2, "arrhenius_activation_energy_eV_at_250_C": {"r²SCAN+rVV10": 0.84, "rev-vdW-DF2": 0.71, "optB88-vdW": 1.0}, "log10_rate_constant_per_second": {"r²SCAN+rVV10": [8.2, 10.2, 11.4], "rev-vdW-DF2": [9.8, 11.4, 12.5], "optB88-vdW": [6.3, 8.6, 10.1], "spread": [3.5, 2.8, 2.4]}}, "log10_share_of_sites_taken_if_it_did_not_react": {"r²SCAN+rVV10": [-4.0, -6.0, -7.3], "rev-vdW-DF2": [-5.6, -7.3, -8.4], "optB88-vdW": [-2.1, -4.5, -6.1], "spread": [3.5, 2.8, 2.3]}}, "reactions": [{"equation": "Ru(EtCp)₂ → C₁₄H₁₇Ru* + H*, by C–H scission"}]}}, "run_times": ["annealing of the layer with the learned potential PET-MAD and D3(BJ), 2 runs (156 to 164 atoms): 727 to 735 s each on 16 vCPUs (AMD EPYC).", "search for the precursor's poses on the layer with the learned potential PET-MAD and D3(BJ), 2 runs (189 to 197 atoms): 1,024 to 1,237 s each on 16 vCPUs (AMD EPYC, Intel Xeon).", "search for the precursor's reaction in the layer with the learned potential PET-MAD and D3(BJ), 6 runs (189 to 197 atoms): 3,147 to 4,858 s each on 16 vCPUs (AMD EPYC, Intel Xeon).", "r²SCAN+rVV10 relaxation of a molecule in the DFT code, with the learned potential PET-MAD choosing the steps (33 atoms): 253 s on 16 vCPUs (AMD EPYC).", "r²SCAN+rVV10 single point of a molecule in the DFT code, with a search for lower electronic states (33 atoms): 33 s on 16 vCPUs (AMD EPYC).", "r²SCAN+rVV10 relaxation, with the learned potential PET-MAD choosing the steps, 18 runs (156 to 197 atoms): 69 to 3,313 s each on 16 vCPUs (AMD EPYC, Intel Xeon).", "anneals by molecular dynamics, and relaxations with a learned potential, and not DFT, 6 runs (189 to 197 atoms): 158 to 244 s each on one shared H100.", "r²SCAN+rVV10 single point, with a search for lower electronic states, 8 runs (156 to 197 atoms): 1,369 to 7,455 s each on 16 vCPUs (AMD EPYC, Intel Xeon).", "r²SCAN+rVV10 search for a saddle in the DFT code, with the learned potential PET-MAD choosing the steps, 4 runs (189 to 197 atoms): 499 to 1,656 s each on 16 vCPUs (AMD EPYC, Intel Xeon).", "rev-vdW-DF2 single point, with a search for lower electronic states, 8 runs (156 to 197 atoms): 812 to 1,672 s each on 16 vCPUs (AMD EPYC, Intel Xeon).", "optB88-vdW single point, with a search for lower electronic states, 8 runs (156 to 197 atoms): 654 to 2,595 s each on 16 vCPUs (AMD EPYC, Intel Xeon).", "rev-vdW-DF2 single point of a molecule in the DFT code, with a search for lower electronic states (33 atoms): 31 s on 16 vCPUs (Intel Xeon).", "optB88-vdW single point of a molecule in the DFT code, with a search for lower electronic states (33 atoms): 23 s on 16 vCPUs (AMD EPYC)."]}